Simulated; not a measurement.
{"material": "amorphous As₅₀Ge₂₀Se₃₀", "nominal_atomic_percent": {"As": 50.0, "Ge": 20.0, "Se": 30.0}, "how_its_cells_were_made": "A learned potential (a NEP) cooled 6 melts of about 100 atoms (starting temperature 1200 K) at 0.7 K/ps, under 0.3 GPa, and another, PET-MAD, annealed them. VASP, in r²SCAN+rVV10 without spin, then relaxed each glass's atoms and volume at 0 K. The melts were cooled under a load, which was chosen to bring six trial glasses near their measured densities. So fast a quench leaves more disorder than a real glass has, and the composition may really crystallise or unmix.", "cell": "Number 5 of 6. One cell's values scatter about the glass's.", "atoms_in_the_cell": {"As": 50, "Ge": 20, "Se": 30}, "structure": {"method": "A learned potential's quench, last relaxed in r²SCAN+rVV10 by our DFT code.", "cubic_cell_side_angstrom": 13.787, "positions_angstrom": {"As": [[13.6, 5.26, 7.56], [4.69, 1.54, 10.88], [3.93, 12.27, 3.49], [7.77, 4.88, 11.82], [11.4, 3.3, 10.78], [5.89, 9.03, 9.89], [1.24, 3.61, 10.57], [0.86, 7.77, 1.69], [13.33, 3.37, 12.26], [12.71, 10.01, 3.39], [3.0, 9.66, 10.37], [5.47, 9.93, 1.52], [1.16, 4.35, 5.72], [0.61, 11.18, 4.71], [9.03, 10.25, 4.83], [7.02, 9.42, 12.04], [2.62, 6.12, 4.77], [7.54, 11.85, 3.73], [7.71, 10.97, 1.41], [0.22, 1.81, 7.65], [5.66, 8.12, 13.64], [10.9, 6.26, 9.39], [3.98, 11.95, 10.57], [7.1, 11.9, 11.96], [12.12, 13.17, 10.18], [1.79, 8.18, 5.81], [7.78, 7.47, 3.05], [7.26, 6.5, 0.8], [3.27, 2.09, 4.51], [2.31, 4.47, 1.89], [0.64, 13.51, 3.77], [7.78, 3.34, 9.85], [11.57, 13.51, 12.54], [13.44, 1.1, 13.41], [5.04, 2.98, 12.96], [4.37, 2.75, 6.64], [2.5, 10.26, 3.41], [13.35, 11.18, 1.3], [3.99, 9.13, 6.55], [5.37, 11.16, 5.24], [5.26, 5.09, 11.62], [11.41, 8.77, 9.05], [5.28, 3.61, 9.62], [6.22, 11.52, 9.56], [2.67, 13.58, 5.18], [2.67, 2.94, 13.7], [9.28, 9.22, 2.07], [1.73, 10.02, 1.03], [7.93, 1.23, 11.15], [9.32, 8.76, 11.76]], "Ge": [[1.35, 7.13, 7.99], [8.66, 0.19, 8.97], [7.79, 13.22, 6.64], [11.99, 1.64, 9.11], [0.02, 11.83, 8.64], [8.7, 6.76, 10.49], [11.01, 11.63, 4.18], [12.95, 7.77, 13.62], [13.74, 8.33, 9.81], [7.99, 3.27, 1.18], [2.21, 1.48, 10.69], [9.32, 7.7, 0.15], [11.93, 6.53, 6.29], [4.2, 5.29, 6.47], [8.69, 0.38, 3.84], [6.89, 4.27, 4.47], [13.05, 0.66, 5.6], [4.96, 1.84, 2.76], [13.16, 4.2, 4.07], [10.15, 1.69, 12.13]], "Se": [[1.42, 13.68, 12.3], [7.54, 7.83, 8.68], [2.94, 10.57, 8.09], [12.04, 9.98, 13.44], [8.33, 10.82, 7.02], [10.26, 2.39, 0.61], [13.73, 3.96, 1.76], [9.9, 5.76, 7.28], [2.57, 6.51, 0.58], [11.94, 6.25, 3.97], [11.91, 8.89, 6.73], [7.03, 0.9, 1.87], [4.91, 12.26, 12.82], [6.65, 2.44, 5.96], [6.39, 6.14, 5.87], [10.05, 1.77, 7.79], [5.3, 13.05, 6.73], [10.08, 12.13, 9.6], [0.71, 10.48, 10.77], [3.41, 6.03, 8.65], [10.64, 13.21, 2.49], [5.66, 8.49, 3.41], [11.17, 6.21, 0.24], [11.5, 12.74, 6.25], [5.28, 4.25, 2.69], [0.25, 6.87, 11.65], [8.96, 4.05, 3.41], [11.67, 2.5, 4.81], [3.29, 1.02, 1.24], [1.64, 0.04, 8.56]]}}, "density": {"method": "The volume that VASP's r²SCAN+rVV10 gave after the learned potential's quench.", "known_error": "It was about 4% under the measured density in 32 chalcogenide glasses and films.", "g_per_cm3": 4.79}, "thermal_conductivity": {"method": "Calculated by the harmonic theory of Allen and Feldman, in r²SCAN+rVV10 without spin, by our plane-wave PAW DFT code. That relaxed the cell's atoms again at its volume, to 0.003 eV/Å, and found its force constants by perturbation theory, at 300 eV and Γ. They were interpolated to 4×4×4 wavevectors, with the long-ranged forces of the Born charges. A mode's diffusivity sums its couplings to the others by the heat flux, and we gave that sum's delta function a Gaussian's standard deviation of 0.46 meV, which is four spacings of the lower half of the modes. The modes have Bose–Einstein statistics, and the structure is frozen at every temperature. Anharmonicity, the long free paths of sound waves, any electrons' heat and a film's interfaces are left out.", "known_error": "It usually reads low, and it failed its check on changes. For about 35 chalcogenide glasses and films at room temperature, it gave a median of about 0.75 of the measured value, and 0.6 to 1.15 for eight in ten. Most bulk selenides read about 0.7, as did Ge₂Sb₂Te₅, the best-measured film, while one laboratory's films and two Te-rich glasses mostly read high. It followed the changes among bulk Ge–Ga–Se glasses, but among like tellurides it did worse than assuming none. Other temperatures are unchecked, and many such glasses soften or crystallise below 600 K.", "at_300_k_w_per_m_k": 0.172, "along_x_y_and_z_at_300_k_w_per_m_k": [0.195, 0.155, 0.167], "by_temperature_w_per_m_k": {"100 K": 0.154, "150 K": 0.164, "200 K": 0.169, "250 K": 0.171, "300 K": 0.172, "400 K": 0.174, "500 K": 0.174, "600 K": 0.175}}, "dielectric_response": {"method": "Perturbation theory in r²SCAN+rVV10 by our DFT code, on one shifted k-point, with the ions' part from the harmonic modes at Γ. One soft mode can dominate that part in a cell.", "known_error": "These weren't checked against measurements, and defect levels in a quenched cell's gap can inflate them. In 99 chalcogenide cells the electronic constant was a median 6% above that of a method in VASP, and the static one 9%. In this cell, the program warned that the k-points may be too few for this response.", "electronic_dielectric_constant": 11.9, "static_dielectric_constant": 17.1, "mean_born_charges_e": {"As": 0.11, "Ge": 2.0, "Se": -1.51}}, "run_times": ["r²SCAN+rVV10 relaxation, perturbation theory with a field and Allen–Feldman sums in our DFT code (100 atoms): 855 s on 16 vCPUs (AMD EPYC)."]}